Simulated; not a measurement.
{"formula": "K2MgRh2O6", "space_group": "R-3", "property": "relaxed structure and formation energy", "method": {"name": "r²SCAN", "program": "dft", "known_error": "On oxides and halides in our tests, it missed measured formation enthalpies by 0.07 eV per atom and volumes by 1% on average. Its competing phases and elements may have used any of our builds. Put on one zero, their energies agreed within 0.13 meV per atom in nine of ten, but about one magnetic run in fifty ended in another state."}, "notes": ["A learned potential took the relaxation's first steps, and DFT finished it. No distortion of lower symmetry was looked for, except any that an order of spins or orbitals brings, so the crystal may be unstable against one.", "The hull is built from a list of measured and predicted phases of these elements, in the same method. Most of those were relaxed by a learned potential and then loosely by DFT, which in a few left the potential's cell as it was.", "In our tests the cohesive energies of 22 transition metals missed by 0.4 eV per atom on average, and a compound carries its elements' errors in proportion.", "The states at the Fermi level are averaged over about 0.1 eV.", "The formation energy is relative to bcc K, hcp Mg, fcc Rh and O₂ molecules.", "Our list of phases has no other structure of this formula, so none was compared.", "Without a U, r²SCAN can turn an insulating oxide or halide with moments into a metal.", "The calculation leaves out spin–orbit coupling, which is strong on Rh, and can change or remove the moments, and with them the order and any gap.", "r²SCAN can give a metal moments that are too large, or that the real one lacks, and can choose the wrong order."], "caution": "Some of these results are doubtful; see the notes after them.", "values": {"formation_energy_eV_per_atom": -1.506, "energy_above_hull_meV_per_atom": 48, "cohesive_energy_eV_per_atom": 4.35, "band_gap_eV": 0.0, "states_at_fermi_level_per_eV_per_atom": 0.41, "unenhanced_sommerfeld_coefficient_mJ_per_K2_per_mol_of_atoms": 0.97, "density_g_per_cm3": 4.53, "volume_Å3_per_atom": 13.49, "magnetic_order": "ferromagnetic", "kind_of_order_is_decided_in_this_method": false, "net_moment_μB_per_formula_unit": 2.0, "dimensions_of_bonding": 3, "is_polar": false, "nearest_neighbours_Å": {"Rh–O": 2.01, "Mg–O": 2.09, "K–O": 2.69}, "neighbours": {"K": "6 O (3 at 2.69 and 3 at 2.73 Å)", "Mg": "6 O at 2.09 Å [MgO₆ octahedron, angles 83 to 97°]", "Rh": "6 O (3 at 2.01 and 3 at 2.02 Å) [RhO₆ octahedron, angles 82 to 97°]", "O": "2 Rh at 2.01 and 2.02 Å, 1 Mg at 2.09 Å and 2 K at 2.69 and 2.73 Å"}, "shortest_distances_of_other_pairs_Å": {"K–K": 3.03, "Mg–Rh": 3.03, "Rh–Rh": 3.03, "K–Mg": 3.1, "K–Rh": 3.17}, "lowest_mixture_of_other_formulas": [{"formula": "K3Rh2O6", "space_group": "R-3", "share_of_atoms": 0.4, "formation_energy_eV_per_atom": -1.263, "structure_is_by_analogy": true}, {"formula": "K2Rh3O7", "space_group": "Pnma", "share_of_atoms": 0.218, "formation_energy_eV_per_atom": -1.196, "structure_is_by_analogy": true}, {"formula": "K2Rh3O6", "space_group": "C2/m", "share_of_atoms": 0.2, "formation_energy_eV_per_atom": -1.238, "structure_is_from": "Alexandria"}, {"formula": "MgO", "space_group": "Fm-3m", "share_of_atoms": 0.182, "formation_energy_eV_per_atom": -2.973, "structure_is_from": "the Materials Project"}], "energy_above_that_mixture_meV_per_atom": 48}, "structure": {"cell": {"a": 5.244, "c": 18.683}, "sites": [["K", "6c", 0, 0, 0.1657], ["Mg", "3a", 0, 0, 0], ["Rh", "6c", 0, 0, 0.3353], ["O", "18f", 0.0047, 0.3469, 0.9441]], "relaxed_in": "r²SCAN", "before_relaxation": {"source": "a calculated one, made by putting other elements into a structure from the Materials Project or the Crystallography Open Database and relaxing it with the learned potential PET-OMat", "space_group": "R-3", "cell": {"a": 5.318, "c": 18.816}, "sites": [["K", "6c", 0, 0, 0.1663], ["Mg", "3a", 0, 0, 0], ["Rh", "6c", 0, 0, 0.3352], ["O", "18f", 0.0038, 0.3474, 0.9442]]}}, "notes_on_the_results": {"notes": ["Through its 6 O, Mg shares edges with 6 Rh. Through its 6 O, Rh shares edges with 3 Mg and 3 Rh. That count leaves out K.", "The magnetic order is undecided, since the lowest states are too close to rank with confidence.", "The Rh ions lie on a symmetry axis and, by a rough count from the net moment, may have their d level partly filled. Uniform strains that split it led to no clearly lower state, but no run started from a Jahn–Teller distortion that alternates from ion to ion. So r²SCAN could have missed a gap that needs such a distortion, or an order of the orbitals or charges."]}, "run_times": {"relaxation_and_ground_state": ["The learned potential PET-MAD, first guess at the structure, which DFT may not use (11 atoms): 9 s on 4 vCPUs (AMD EPYC).", "r²SCAN single point, 5 runs (11 atoms): from 9 s (81 k-points, spin-polarised) to 19 s (196 k-points, spin-polarised, light settings) on 4 vCPUs (Intel Xeon), summing to 65 s.", "r²SCAN single point, 17 runs (spin-polarised): from 4 s (22 atoms, 98 k-points, light settings) to 4.5 min (44 atoms, 216 k-points) on 16 vCPUs, summing to 9.5 min.", "r²SCAN relaxation, 3 runs (spin-polarised): from 14 s (11 atoms, 245 k-points, 5 steps) to 2.4 min (44 atoms, 72 k-points, 17 steps) on 16 vCPUs, summing to 3.0 min.", "r²SCAN single point with band energies, 3 runs (11 atoms, 864 k-points, spin-polarised): from 11 s (bands at 37 k-points) to 21 s (bands at 15 k-points) on 16 vCPUs, summing to 45 s.", "Together these used 3.6 vCPU-hours."]}}